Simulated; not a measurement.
{"formula": "CrFe4Pd", "space_group": "F-43m", "property": "relaxed structure and formation energy", "method": {"name": "r²SCAN", "program": "dft", "known_error": "On magnetic metals in our tests, it missed measured formation enthalpies by 0.08 eV per atom and volumes by 2% on average. Its competing phases and elements may have used any of our builds. Put on one zero, their energies agreed within 0.13 meV per atom in nine of ten, but about one magnetic run in fifty ended in another state."}, "notes": ["A learned potential took the relaxation's first steps, and DFT finished it. No distortion of lower symmetry was looked for, except any that an order of spins or orbitals brings, so the crystal may be unstable against one.", "The hull is built from a list of measured and predicted phases of these elements, in the same method. Most of those were relaxed by a learned potential and then loosely by DFT, which in a few left the potential's cell as it was.", "In our tests the cohesive energies of 22 transition metals missed by 0.4 eV per atom on average, and a compound carries its elements' errors in proportion.", "The states at the Fermi level are averaged over about 0.1 eV.", "Our list of phases has no other structure of this formula, so none was compared.", "r²SCAN puts the magnetic metals Cr, Fe and Co too low in energy beside many of their compounds, so one that has been made can seem unstable, most of all where that element is among its competing phases. In our tests, the formation energies of CoSb, Co₂P, Zr₂Co, HfCo₂, FeGe, FeSi and Cr₃Si lay about 0.1 to 0.2 eV per atom above measured ones, but those of Pt's alloys with Cr or Fe (CrPt₃, FePt, FePt₃ and Fe₃Pt) lay about as far below.", "r²SCAN can give a metal moments that are too large, or that the real one lacks, and can choose the wrong order."], "values": {"formation_energy_eV_per_atom": 0.037, "energy_above_hull_meV_per_atom": 87, "cohesive_energy_eV_per_atom": 4.34, "band_gap_eV": 0.0, "states_at_fermi_level_per_eV_per_atom": 0.53, "unenhanced_sommerfeld_coefficient_mJ_per_K2_per_mol_of_atoms": 1.26, "density_g_per_cm3": 8.13, "volume_Å3_per_atom": 12.99, "magnetic_order": "ferrimagnetic", "kind_of_order_is_decided_in_this_method": true, "net_moment_μB_per_formula_unit": 7.29, "dimensions_of_bonding": 3, "is_polar": false, "nearest_neighbours_Å": {"Fe–Fe": 2.4, "Cr–Fe": 2.81, "Fe–Pd": 2.81}, "neighbours": {"Cr": "12 Fe at 2.81 Å and 4 Pd at 2.94 Å", "Fe": "6 Fe at 2.40 Å, 3 Cr at 2.81 Å and 3 Pd at 2.81 Å [icosahedron]", "Pd": "12 Fe at 2.81 Å and 4 Cr at 2.94 Å"}, "lowest_mixture_of_other_formulas": [{"formula": "Fe", "share_of_atoms": 0.667}, {"formula": "CrPd", "space_group": "P4/mmm", "share_of_atoms": 0.333, "formation_energy_eV_per_atom": -0.149, "structure_is_by_analogy": true}], "energy_above_that_mixture_meV_per_atom": 87}, "structure": {"cell": {"a": 6.781}, "sites": [["Cr", "4a", 0, 0, 0], ["Fe", "16e", 0.6251, 0.6251, 0.6251], ["Pd", "4c", 0.25, 0.25, 0.25]], "relaxed_in": "r²SCAN", "before_relaxation": {"source": "a calculated one from the Alexandria database", "space_group": "F-43m", "cell": {"a": 6.701}, "sites": [["Cr", "4a", 0, 0, 0], ["Fe", "16e", 0.6249, 0.6249, 0.6249], ["Pd", "4c", 0.25, 0.25, 0.25]]}}, "notes_on_the_results": {"notes": ["The formation energy is relative to antiferromagnetic bcc Cr, ferromagnetic bcc Fe and fcc Pd (ferromagnetic in r²SCAN, unlike the real metal; the moments lower that metal by about 10 meV per Pd atom)."]}, "run_times": {"relaxation_and_ground_state": ["The learned potential PET-OMat, first guess at the structure, which DFT may not use (6 atoms): 7 s on 4 vCPUs (AMD EPYC).", "r²SCAN single point, 13 runs (spin-polarised): from 7 s (6 atoms, 5×5×5 k-mesh) to 31 s (12 atoms, 256 k-points, light settings) on 4 vCPUs, summing to 3.9 min.", "r²SCAN single point (12 atoms, 256 k-points, spin-polarised, light settings): 19 s on 16 vCPUs (AMD EPYC).", "r²SCAN relaxation, 2 runs (6 atoms, 8×8×8 k-mesh, spin-polarised, 5 steps): 11 to 17 s each on 4 vCPUs (AMD EPYC).", "r²SCAN relaxation (6 atoms, 8×8×8 k-mesh, spin-polarised, 8 steps): 17 s on 16 vCPUs (AMD EPYC).", "r²SCAN single point with band energies (6 atoms, 11×11×11 k-mesh, bands at 108 k-points, spin-polarised): 30 s on 4 vCPUs (Intel Xeon).", "Together these used 30 vCPU-minutes."]}}